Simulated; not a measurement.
{"material": "amorphous SiO₂/largely crystalline HfO₂ with an oxide layer of 75% Ga and 25% Nb", "family": "dipole layers between amorphous silica and largely crystalline hafnia", "design": {"dopant": "Nb", "codopant": "Ga", "share": 75}, "added_cations_1e14_per_cm2": {"Ga": 5.44, "Nb": 1.81}, "method": "Learned potentials made this structure. NEP89 quenched the two films, and PET-MAD relaxed them, and then, with every mass set to 25 u, melted the middle of the stack at 5000 K, held it at 3200 K for 4.5 ps, cooled it to 1400 K in 9 ps and then to 100 K, and relaxed it. r²SCAN at 500 eV (PAW, Γ point, dipole correction) then relaxed it for up to 12 steps, towards 0.12 eV/Å. Atoms tagged 0 stayed where the potentials put them, and those tagged 2 moved as one body. The undoped stacks' and crystalline oxides' values were calculated beforehand in the DFT code, with the same PAW files. A threshold shift is the vacuum step of a blank, which is the same stack with a layer of HfO₂, less this stack's.", "check_against_measurements": "This method missed its check: for six elements, differences between mean shifts were 0.32 V off, where 0.25 was allowed and predicting no change gives 0.44. That supports a large change's direction, and not its size. The other quantities are unchecked. No measured shift was compared for Ga. No measured shift was compared for Nb.", "limits": "There is no silicon channel, gate metal or fixed charge, and the layer was put at the interface by hand. The potentials have no explicit long-range electrostatics. PET-MAD's energies favour large dipoles more than r²SCAN's do, so it probably exaggerates differences between layers. The slab's free faces can set its gap. The melt's height is fixed by an assumed volume for each oxide, which the added thickness mostly repeats.", "note": "This is one small glass. Its step scatters from glass to glass by 0.6 to 1.2 V, depending on the layer, so only the mean of many is a prediction. A state's shares are as the DFT code divides it among the atoms, and another division would give other shares.", "zero_of_the_shifts": "The blank only adds HfO₂ to HfO₂, which should shift nothing, yet its vacuum step lies 0.26 ± 0.05 V from that of the stack with no layer, for an unknown cause. So the zero of these shifts is unsure by about that much, and those from the blank were mostly more negative than the measured ones.", "threshold_shift_of_all_cells_V": {"mean": 0.107, "standard_error": 0.062, "cells": 126, "mean_from_the_stack_with_no_layer": 0.369}, "r2SCAN": {"vacuum_step_hafnia_less_silica_eV": -2.647, "slab_gap_eV": 3.061, "highest_filled_state_shares": {"Si": 0.02, "O": 0.95, "Hf": 0.0, "Nb": 0.0, "Ga": 0.03}, "lowest_empty_state_shares": {"Si": 0.0, "O": 0.32, "Hf": 0.07, "Nb": 0.61, "Ga": 0.0}, "threshold_shift_V": 0.715, "largest_force_left_eV_per_angstrom": 0.103, "dopants": {"Ga": {"effective_coordination_number": 3.85, "oxygen_bond_angstrom": 1.855, "share_of_its_oxygens_on_Si": 0.43, "share_of_its_oxygens_on_Hf": 0.62}, "Nb": {"effective_coordination_number": 4.77, "oxygen_bond_angstrom": 1.937, "share_of_its_oxygens_on_Si": 0.1, "share_of_its_oxygens_on_Hf": 0.8}}, "Si_O_Si_bridges": 42, "oxygens_on_one_Si": 12, "O_O_bonds": 0}, "structure_from_the_learned_potentials": {"cell_angstrom": [10.5, 10.5, 29.0], "elements": "Si O O O O Si Si O O O Si O Si O O Si Si O Si Si O O O O O O O Si O O Si O O O O O O O Si O Si Si O O Si O Si O O O O Si O O O O Si O O O Si O O Si O O Si O O Si Si Si O Hf Hf O O O O O O O O Hf O Hf O O O O O Hf O Hf O Hf O O O O O Hf Hf O O Hf Hf O O O O O Hf Hf O O O O Hf Hf O O O O Hf Hf O O O O Hf Hf O O Hf Hf O Hf Hf O O O Hf O Nb O Nb O O Ga O O O Ga Ga O O O Ga O Ga O O O O Ga", "tags": "0000010110110111001010101011001011000011011001010110110111100001101001002212221211111122212121211221211122121112221111221221121112222221122122111111111111111111111111", "positions_angstrom": [[2.89, 8.423, 5.84], [7.888, 6.806, 6.188], [8.286, 2.009, 7.167], [9.665, 8.575, 5.692], [4.387, 8.602, 5.265], [7.252, 3.362, 11.537], [6.776, 9.222, 8.722], [4.182, 3.367, 9.871], [6.798, 6.603, 18.807], [8.072, 8.752, 7.858], [9.145, 1.389, 12.319], [10.398, 5.554, 10.659], [1.938, 3.24, 6.907], [6.819, 10.382, 9.809], [6.607, 6.349, 14.052], [8.921, 5.508, 10.018], [1.843, 8.073, 8.381], [3.144, 2.26, 6.428], [8.88, 10.313, 14.736], [1.388, 6.0, 6.382], [6.389, 2.345, 10.605], [4.971, 0.527, 5.675], [5.296, 0.395, 16.835], [1.742, 9.541, 5.483], [6.3, 4.216, 12.486], [8.966, 5.626, 8.377], [8.032, 6.667, 10.728], [5.657, 5.578, 13.022], [0.643, 9.047, 7.84], [0.4, 2.81, 6.603], [0.531, 1.11, 10.122], [2.182, 4.626, 6.144], [3.188, 10.226, 12.224], [8.225, 4.141, 10.523], [7.006, 9.18, 5.43], [5.868, 2.868, 6.119], [1.496, 6.551, 7.913], [10.315, 5.756, 6.084], [4.303, 0.527, 13.08], [6.169, 7.898, 9.48], [8.16, 8.385, 6.263], [6.83, 10.214, 11.444], [8.339, 0.114, 11.778], [10.125, 0.452, 6.212], [8.85, 5.644, 6.753], [2.073, 1.662, 10.168], [0.329, 9.528, 6.302], [4.588, 10.246, 14.45], [4.987, 1.571, 8.179], [10.209, 1.933, 11.254], [2.318, 8.101, 9.909], [9.874, 1.693, 7.184], [0.581, 10.093, 10.622], [5.691, 0.516, 12.23], [2.157, 7.042, 5.405], [6.732, 8.664, 11.88], [6.588, 7.363, 10.935], [2.05, 4.164, 11.094], [9.671, 0.792, 13.73], [5.635, 9.435, 7.595], [4.702, 1.822, 6.586], [6.578, 3.609, 8.481], [3.113, 8.473, 7.457], [0.917, 5.078, 11.843], [8.105, 2.553, 12.63], [1.97, 3.516, 8.492], [2.58, 3.202, 9.942], [10.328, 1.296, 8.669], [8.047, 4.34, 6.289], [5.515, 2.676, 9.284], [7.188, 3.207, 7.011], [5.518, 9.542, 5.981], [3.618, 2.126, 21.908], [0.118, 0.656, 23.301], [8.916, 2.403, 17.188], [7.114, 2.126, 21.912], [5.363, 4.613, 23.677], [5.369, 7.054, 23.728], [2.839, 3.798, 17.679], [5.37, 9.863, 23.674], [9.567, 3.327, 15.638], [1.834, 2.504, 15.536], [1.762, 0.637, 19.34], [3.73, 10.365, 19.63], [10.098, 9.286, 15.105], [2.203, 7.524, 18.553], [0.115, 4.654, 21.72], [0.112, 7.377, 21.915], [0.123, 9.905, 21.716], [8.796, 3.5, 20.136], [1.87, 9.86, 23.671], [7.251, 10.393, 19.69], [3.615, 4.654, 21.722], [3.378, 4.578, 19.353], [0.116, 2.128, 21.914], [8.619, 7.519, 18.32], [0.016, 0.559, 17.441], [3.616, 7.375, 21.918], [8.864, 4.613, 23.676], [1.937, 8.707, 20.105], [7.12, 7.373, 21.909], [3.588, 3.387, 14.913], [0.04, 10.128, 19.644], [7.234, 1.367, 18.117], [1.87, 1.802, 23.724], [3.619, 0.656, 23.299], [3.874, 9.115, 15.854], [8.862, 7.058, 23.735], [9.025, 0.805, 19.81], [3.963, 6.466, 18.716], [0.095, 8.546, 18.185], [3.622, 9.9, 21.717], [7.116, 5.907, 23.304], [8.864, 3.243, 22.203], [5.341, 3.753, 19.483], [9.197, 5.762, 19.092], [1.528, 5.803, 19.239], [0.22, 4.186, 13.006], [7.115, 0.658, 23.303], [8.866, 8.493, 22.2], [3.707, 1.528, 18.306], [1.864, 4.61, 23.676], [8.87, 9.866, 23.668], [8.832, 8.712, 20.095], [1.85, 1.994, 17.561], [1.865, 8.491, 22.2], [3.43, 7.8, 14.507], [1.884, 3.406, 20.141], [5.473, 0.924, 19.798], [5.364, 1.806, 23.73], [5.365, 3.245, 22.202], [5.369, 8.491, 22.201], [1.86, 7.052, 23.73], [7.116, 9.903, 21.719], [0.111, 5.906, 23.306], [7.295, 4.694, 19.406], [3.746, 8.989, 18.1], [1.867, 3.244, 22.2], [3.613, 5.905, 23.307], [7.463, 9.257, 17.998], [8.864, 1.806, 23.73], [7.117, 4.651, 21.721], [0.097, 4.378, 19.636], [0.127, 3.044, 18.122], [5.497, 2.114, 17.86], [3.893, 2.063, 13.488], [0.758, 9.52, 16.53], [5.028, 3.046, 16.278], [2.08, 4.916, 15.002], [2.702, 6.293, 13.921], [5.662, 8.131, 16.467], [8.299, 0.78, 15.924], [2.3, 0.047, 16.292], [6.857, 10.098, 16.459], [0.55, 3.824, 14.755], [4.259, 5.106, 13.749], [7.534, 9.325, 14.757], [8.468, 7.152, 16.42], [7.085, 7.465, 15.324], [1.932, 7.993, 16.589], [5.354, 7.746, 18.462], [7.454, 3.756, 17.693], [5.429, 8.838, 20.015], [1.65, 6.389, 12.464], [5.453, 6.455, 11.657], [2.174, 9.424, 11.063]]}, "structure_after_r2SCAN": {"cell_angstrom": [10.5, 10.5, 29.0], "elements": "Si O O O O Si Si O O O Si O Si O O Si Si O Si Si O O O O O O O Si O O Si O O O O O O O Si O Si Si O O Si O Si O O O O Si O O O O Si O O O Si O O Si O O Si O O Si Si Si O Hf Hf O O O O O O O O Hf O Hf O O O O O Hf O Hf O Hf O O O O O Hf Hf O O Hf Hf O O O O O Hf Hf O O O O Hf Hf O O O O Hf Hf O O O O Hf Hf O O Hf Hf O Hf Hf O O O Hf O Nb O Nb O O Ga O O O Ga Ga O O O Ga O Ga O O O O Ga", "tags": "0000010110110111001010101011001011000011011001010110110111100001101001002212221211111122212121211221211122121112221111221221121112222221122122111111111111111111111111", "positions_angstrom": [[2.89, 8.423, 5.84], [7.888, 6.806, 6.188], [8.286, 2.009, 7.167], [9.665, 8.575, 5.692], [4.387, 8.602, 5.265], [7.328, 3.36, 11.475], [6.776, 9.222, 8.722], [4.209, 3.304, 9.913], [7.173, 6.458, 18.692], [8.072, 8.752, 7.858], [9.168, 1.456, 12.314], [10.418, 5.624, 10.696], [1.938, 3.24, 6.907], [6.922, 10.385, 9.788], [6.855, 6.221, 13.973], [8.954, 5.523, 10.014], [1.843, 8.073, 8.381], [3.144, 2.26, 6.428], [9.204, 10.229, 14.597], [1.388, 6.0, 6.382], [6.487, 2.301, 10.571], [4.971, 0.527, 5.675], [5.656, 0.265, 16.745], [1.742, 9.541, 5.483], [6.295, 4.223, 12.31], [8.966, 5.626, 8.377], [8.008, 6.63, 10.735], [5.77, 5.558, 12.995], [0.643, 9.047, 7.84], [0.4, 2.81, 6.603], [0.519, 1.111, 10.112], [2.182, 4.626, 6.144], [2.985, 10.234, 12.43], [8.324, 4.113, 10.474], [7.006, 9.18, 5.43], [5.868, 2.868, 6.119], [1.496, 6.551, 7.913], [10.315, 5.756, 6.084], [4.271, 0.506, 13.065], [6.155, 7.919, 9.502], [8.16, 8.385, 6.263], [6.794, 10.236, 11.412], [8.229, 0.214, 11.925], [10.125, 0.452, 6.212], [8.85, 5.644, 6.753], [2.072, 1.643, 10.177], [0.329, 9.528, 6.302], [4.798, 10.206, 14.36], [4.987, 1.571, 8.179], [10.16, 1.975, 11.177], [2.311, 8.166, 9.915], [9.874, 1.693, 7.184], [0.526, 10.11, 10.669], [5.481, 0.457, 11.985], [2.157, 7.042, 5.405], [6.788, 8.69, 11.875], [6.596, 7.383, 10.948], [2.073, 4.172, 11.057], [9.887, 0.808, 13.614], [5.635, 9.435, 7.595], [4.702, 1.822, 6.586], [6.578, 3.609, 8.481], [3.113, 8.473, 7.457], [0.972, 5.093, 11.828], [8.164, 2.646, 12.663], [1.97, 3.516, 8.492], [2.599, 3.18, 9.929], [10.328, 1.296, 8.669], [8.047, 4.34, 6.289], [5.546, 2.65, 9.29], [7.188, 3.207, 7.011], [5.518, 9.542, 5.981], [4.008, 1.98, 21.77], [0.507, 0.51, 23.164], [9.256, 2.241, 17.139], [7.504, 1.979, 21.775], [5.753, 4.467, 23.54], [5.759, 6.908, 23.591], [3.272, 3.694, 17.461], [5.76, 9.716, 23.536], [9.774, 3.238, 15.609], [2.018, 2.424, 15.529], [2.137, 0.484, 19.246], [4.113, 10.245, 19.502], [10.482, 9.252, 14.902], [2.567, 7.399, 18.402], [0.505, 4.508, 21.583], [0.502, 7.231, 21.778], [0.513, 9.759, 21.579], [9.181, 3.372, 20.001], [2.26, 9.714, 23.534], [7.61, 10.235, 19.567], [4.005, 4.508, 21.585], [3.767, 4.445, 19.188], [0.506, 1.982, 21.777], [8.994, 7.368, 18.164], [0.345, 0.42, 17.368], [4.006, 7.229, 21.781], [9.254, 4.467, 23.539], [2.294, 8.544, 19.973], [7.51, 7.227, 21.772], [3.781, 3.375, 14.994], [0.402, 9.973, 19.512], [7.611, 1.163, 18.0], [2.26, 1.655, 23.587], [4.009, 0.509, 23.162], [4.205, 8.986, 15.732], [9.252, 6.912, 23.598], [9.389, 0.647, 19.725], [4.336, 6.333, 18.554], [0.451, 8.409, 18.03], [4.012, 9.754, 21.58], [7.506, 5.761, 23.167], [9.254, 3.097, 22.066], [5.707, 3.657, 19.463], [9.565, 5.588, 18.876], [1.92, 5.67, 19.1], [0.315, 4.18, 13.001], [7.505, 0.512, 23.166], [9.256, 8.347, 22.063], [4.082, 1.464, 18.255], [2.254, 4.464, 23.539], [9.26, 9.72, 23.531], [9.225, 8.542, 19.959], [2.202, 1.866, 17.507], [2.255, 8.345, 22.063], [3.732, 7.694, 14.387], [2.28, 3.266, 19.971], [5.858, 0.778, 19.712], [5.754, 1.66, 23.593], [5.755, 3.099, 22.065], [5.759, 8.345, 22.064], [2.25, 6.906, 23.593], [7.506, 9.757, 21.582], [0.501, 5.76, 23.169], [7.65, 4.556, 19.306], [4.104, 8.861, 17.985], [2.257, 3.097, 22.063], [4.003, 5.759, 23.17], [7.796, 9.078, 17.886], [9.254, 1.66, 23.592], [7.507, 4.505, 21.584], [0.479, 4.267, 19.5], [0.494, 2.917, 18.016], [5.885, 1.983, 17.717], [3.97, 2.043, 13.555], [1.09, 9.428, 16.385], [5.394, 2.897, 16.166], [2.226, 4.872, 14.997], [2.86, 6.224, 13.878], [5.999, 8.011, 16.333], [8.673, 0.634, 15.853], [2.639, -0.046, 16.238], [7.22, 9.968, 16.366], [0.742, 3.744, 14.705], [4.432, 5.054, 13.814], [7.87, 9.224, 14.647], [8.819, 7.061, 16.261], [7.422, 7.366, 15.175], [2.267, 7.903, 16.445], [5.737, 7.61, 18.314], [7.68, 3.525, 17.639], [5.811, 8.682, 19.881], [1.747, 6.375, 12.473], [5.454, 6.525, 11.723], [2.124, 9.451, 11.112]]}, "run_times": ["melt and quench of 2 cells with the learned potential PET-MAD, 64 runs (166 atoms): 2,062 to 4,913 s each on 4 vCPUs (AMD EPYC, Intel Xeon).", "r²SCAN relaxation, 128 runs (166 atoms): 105 to 1,262 s each on 16 vCPUs (AMD EPYC, Intel Xeon).", "HSE06 single point, 4 runs (166 atoms): 441 to 734 s each on 16 vCPUs (AMD EPYC)."]}